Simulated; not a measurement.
{"formula": "CuC2NH2Br", "space_group": "P-1", "property": "surface energy and band edges", "of": {"face": "(0 1 -1)", "termination": "H, with Br at 0.08 Å beneath it as cut"}, "method": {"name": "r²SCAN+rVV10 on a slab, with HSE06 for the band edges that are marked so", "program": "dft", "known_error": "In our tests on ten faces, ionisation energies were on average 0.4 eV off in HSE06 and 0.8 in r²SCAN, and up to 1.1 and 1.7 too low (MgO), and seven faces' affinities 0.3 and 0.4 eV off on average, and up to 0.9 and 1.2; the surface energy is untested."}, "notes": ["Layers, chains or molecules can stay where the learned potential left them, with forces under the limit, so the outer atoms' moves are unsure.", "The cut breaks no bond between nearest neighbours.", "The slab is bare and stoichiometric. A learned potential (PET-OMat) chose its cut and starting positions, from which r²SCAN+rVV10 relaxed it, with its middle held. A reconstruction may have been missed.", "The remaining notes are on the crystal's structure and ground state.", "r²SCAN binds monovalent Cu in halides too weakly against divalent Cu and the metal, by 0.3 to 0.5 eV for each Cu atom in our tests against measurement. So it makes the real CuCl, CuBr and CuI unstable, and halides with less Cu too stable.", "r²SCAN+rVV10 puts Cu's and Ag's filled d levels too high, so such a compound's gap is typically 0.6 to 1.1 eV too narrow, and can close."], "values": {"surface_energy_J_per_m2": 0.15, "cleavage_energy_meV_per_A2": 18.3, "ionisation_energy_eV": 4.69, "electron_affinity_eV": 3.66, "ionisation_energy_hse06_eV": 5.45, "electron_affinity_hse06_eV": 3.38, "gap_at_face_eV": 1.03, "tensile_surface_stress_averaged_over_directions_N_per_m": 0.0, "outer_atoms_move_out_from_slab_middle_A": {"H": 0.03}}, "structure": {"cell": {"a": 3.772, "b": 6.897, "c": 7.734, "alpha": 109.03, "beta": 99.26, "gamma": 95.76}, "sites": [["Cu", "2i", 0.1986, 0.443, 0.3728], ["C", "2i", 0.1148, 0.8262, 0.0098], ["C", "2i", 0.1887, 0.0068, 0.1643], ["N", "2i", 0.0746, 0.1826, 0.1561], ["H", "2i", 0.2102, 0.6857, 0.0181], ["H", "2i", 0.3403, 0.0117, 0.2976], ["Br", "2i", 0.2698, 0.3325, 0.6508]], "relaxed_in": "r²SCAN+rVV10", "starting_structure": "a measured one from the Crystallography Open Database", "slab": {"atoms": 42, "thickness_A": 17.8, "surface_cell": {"a": 3.77, "b": 8.5, "gamma": 102.5}}}, "ground_state": {"method": "r²SCAN+rVV10", "program": "dft", "energy_above_hull_meV_per_atom": 209, "magnetic_order": "none"}, "run_times": {"this_property": ["The learned potential PET-OMat, first guess at the structure, which DFT may not use (14 atoms): 11 s on 4 vCPUs (AMD EPYC).", "The learned potential PET-OMat, screening and relaxations of candidate slabs, 3 runs (at most 128 atoms): from 3.4 min (1 face) to 11 min (13 faces) on 16 vCPUs (AMD EPYC), summing to 18 min.", "r²SCAN+rVV10 relaxation in a fixed cell, 6 runs (cell with vacuum): from 13 s (28 atoms, 10 k-points, 8 steps) to 60 s (84 atoms, 9 k-points, 9 steps) on 16 vCPUs (AMD EPYC), summing to 3.4 min.", "r²SCAN+rVV10 single point, 10 runs: from 6 s (14 atoms, 192 k-points) to 22 s (84 atoms, 9 k-points, cell with vacuum) on 16 vCPUs (AMD EPYC), summing to 2.0 min.", "r²SCAN+rVV10 single point, 2 runs (14 atoms): 12 s (72 k-points) and 15 s (63 k-points) on 4 vCPUs (Intel Xeon).", "r²SCAN+rVV10 single point with band energies, 4 runs: from 7 s (14 atoms, 96 k-points, bands at 1 k-point) to 44 s (84 atoms, 9 k-points, bands at 20 k-points, cell with vacuum) on 16 vCPUs (AMD EPYC), summing to 1.8 min.", "r²SCAN+rVV10 single point with band energies (14 atoms, 48 k-points, bands at 1 k-point): 12 s on 4 vCPUs (Intel Xeon).", "HSE06 single point with band energies (14 atoms, 96 k-points, bands at 5 k-points): 28 s on 16 vCPUs (AMD EPYC).", "HSE06 single point, 3 runs (cell with vacuum): from 30 s (28 atoms, 10 k-points) to 41 s (56 atoms, 4 k-points) on 16 vCPUs (AMD EPYC), summing to 1.8 min.", "Together these used 7.4 vCPU-hours.", "These runs were for 3 cuts of its faces together."]}}